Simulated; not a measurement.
{"formula": "Sc4Pd2PtAu", "space_group": "R-3m", "property": "Bader charges", "method": {"name": "r²SCAN, with Bader's analysis of the density", "program": "our DFT code", "known_error": "In our tests on over 100 crystals, our DFT code's and VASP's mean charges of an element differed by 0.01 e in the median, and by about 0.3 e at most, in perchlorates, where our DFT code's match a calculation with all the electrons."}, "notes": ["A Bader charge is not an oxidation state: in a salt it's usually smaller, and in an alloy it also counts how the atoms share the space.", "Our own script averages the atoms' charges, and gives any maximum of the density on a bond between two like atoms of a non-metal or metalloid to those atoms.", "Electrons between the atoms, as in an electride, count as an atom's unless the density has a maximum there.", "The values leave out spin–orbit coupling."], "structure": {"cell": {"a": 4.684, "c": 22.99}, "sites": [["Sc", "6c", 0, 0, 0.1226], ["Sc", "6c", 0, 0, 0.3731], ["Pd", "6c", 0, 0, 0.2512], ["Pt", "3a", 0, 0, 0], ["Au", "3b", 0, 0, 0.5]], "relaxed_in": "r²SCAN", "starting_structure": "a calculated one from the Alexandria database"}, "values": {"mean_charges_e": {"Sc": 1.64, "Pd": -1.4, "Pt": -2.04, "Au": -1.73}, "mean_basin_volumes_Å3": {"Sc": 10.7, "Pd": 23.9, "Pt": 27.6, "Au": 27.5}}, "ground_state": {"method": "r²SCAN", "program": "our DFT code", "energy_above_hull_meV_per_atom": 3, "magnetic_order": "none"}, "run_times": {"this_property": ["Our DFT code, r²SCAN single point with Bader charges (8 atoms, 784 k-points): 21 s on 4 vCPUs (AMD EPYC)."]}}